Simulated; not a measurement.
{"formula": "HfAgAu2", "space_group": "Pmmn", "property": "Bader charges", "method": {"name": "r²SCAN, with Bader's analysis of the density", "program": "our DFT code", "known_error": "In our tests on over 100 crystals, our DFT code's and VASP's mean charges of an element differed by 0.01 e in the median, and by about 0.3 e at most, in perchlorates, where our DFT code's match a calculation with all the electrons."}, "notes": ["A Bader charge is not an oxidation state: in a salt it's usually smaller, and in an alloy it also counts how the atoms share the space.", "Our own script averages the atoms' charges, and gives any maximum of the density on a bond between two like atoms of a non-metal or metalloid to those atoms.", "Electrons between the atoms, as in an electride, count as an atom's unless the density has a maximum there.", "The values leave out spin–orbit coupling."], "values": {"mean_charges_e": {"Hf": 1.9, "Ag": -0.13, "Au": -0.89}, "mean_basin_volumes_Å3": {"Hf": 13.2, "Ag": 16.6, "Au": 21.0}}, "structure": {"origin_choice": 2, "cell": {"a": 4.787, "b": 6.213, "c": 4.831}, "sites": [["Hf", "2a", 0.25, 0.25, 0.1799], ["Ag", "2b", 0.25, 0.75, 0.1831], ["Au", "4e", 0.25, 0.5039, 0.6842]], "relaxed_in": "r²SCAN", "starting_structure": "a calculated one from the Alexandria database"}, "ground_state": {"method": "r²SCAN", "program": "our DFT code", "energy_above_hull_meV_per_atom": 52, "magnetic_order": "none"}, "run_times": {"this_property": ["Our DFT code, r²SCAN single point with Bader charges (8 atoms, 560 k-points): 30 s on 4 vCPUs (AMD EPYC)."]}}